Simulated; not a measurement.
{"material": "amorphous Ge₂₇In₁₈Se₅₅", "family": "selector and phase-change alloys", "design": {"base": "Se", "second": "In", "second_percent": 18, "third": "Ge", "third_percent": 27, "fourth": null, "fourth_percent": 0}, "nominal_atomic_percent": {"Ge": 27.0, "In": 18.0, "Se": 55.0}, "method": "One cell of this glass, which learned potentials quenched from the melt and DFT then relaxed. One cell's values scatter about the glass's. The melts were cooled under a load, which was chosen to bring six trial glasses near their measured densities. So fast a quench leaves more disorder than a real glass has, and the composition may really crystallise or unmix. VASP then calculated the cells in r²SCAN+rVV10 at one k-point, without spin. A cell counts as relaxed if no force is over 0.15 eV/Å. A learned potential proposes how the ions follow a strain or a field, and directions in which it slides are pinned. That can leave one cell's modulus a fifth too high. The moduli are Voigt's averages, an upper bound. Neighbours are counted within 0.4 Å of the sum of their covalent radii but not across four-membered rings, and their means are over the atoms. The mean bond length averages each kind of bond's median. The formation energy is from the elements' crystals and molecules, whose runs had their own cutoff and k-meshes, with no correction. The electrons' responses are plain r²SCAN's. The spectrum is of independent electrons on a finer mesh, with the empty bands raised by HSE06's shift. Tauc's line is fitted where α is 100,000 to 400,000 per cm. The index is at 1550 nm, from that spectrum alone. The index leaves out the defects' absorption, below the Tauc gap or under 0.25 eV in r²SCAN. A nearly gapless cell's index can be a fifth from the others'.", "check_against_measurements": {"summary": "Against measurements on chalcogenide films and glasses, this method's mean error, and its root-mean-square error in a change, were: density 3% low and 4% (32 cases, and 1 with no value); Young's modulus 14% low and 20% (32 cases); index 7% high and 11% (18 cases); dielectric constant κ 4% high and 24% (8 cases, and 2 with no value); Tauc gap 22% low and 29% (27 cases). Over amorphous materials of all sorts, they were 1% high and 2% for 50 bond lengths, and 1% high and 13% for 53 coordination numbers. Between like materials the Tauc gap did no better than predicting no change. There were too few cases to judge dielectric constant κ. No formation energy or thermal conductivity was compared.", "properties": {"density": {"bar": "met", "least_change_taken_as_resolved": "10%"}, "Young's modulus": {"bar": "missed, with an error in a change of 20%, against a bar of 13% and 44% for predicting no change", "least_change_taken_as_resolved": "22%"}, "refractive index": {"bar": "missed, with an error in a change of 11%, against a bar of 3.5% and 22% for predicting no change", "least_change_taken_as_resolved": "13%"}, "mean bond length": {"bar": "missed, with an error in a change of 2.7% among films, against a bar of 2% and 22% for predicting no change", "least_change_taken_as_resolved": "4%"}, "mean coordination number": {"bar": "missed, with an error in a change of 13% (15% among films), against a bar of 10% and 69% for predicting no change", "least_change_taken_as_resolved": "17%"}}, "failed": {"Tauc gap, between like materials": "an error in a change of 29%, against a bar of 9% and 24% for predicting no change"}}, "atoms_in_the_cell": {"Ge": 27, "In": 18, "Se": 55}, "density_g_per_cm3": 5.111, "youngs_modulus_gpa": 27.384, "mean_coordination": 3.36, "mean_bond_length_angstrom": 2.613, "formation_energy_ev_per_atom": -0.33, "static_dielectric_constant": 18.067, "refractive_index": 3.126, "tauc_gap_ev": 1.076, "bulk_modulus_gpa": 24.413, "shear_modulus_gpa": 10.428, "electronic_dielectric_constant": 9.145, "hse06_gap_between_levels_at_gamma_ev": 1.145, "failures": [], "structure_from_the_learned_potential": {"cubic_cell_side_angstrom": 13.92, "positions_angstrom": {"Ge": [[10.128, 10.469, 3.974], [1.121, 10.053, 7.314], [4.206, 10.857, 0.299], [1.048, 13.532, 8.702], [13.726, 9.095, 5.443], [8.079, 5.999, 3.164], [2.865, 13.839, 11.567], [4.941, 13.49, 6.595], [6.108, 4.021, 11.459], [0.024, 10.104, 9.657], [12.674, 3.014, 10.669], [11.401, 12.425, 2.229], [2.264, 5.108, 3.875], [6.93, 1.5, 6.469], [4.425, 6.15, 7.547], [7.991, 10.758, 6.442], [7.582, 4.154, 1.626], [4.784, 4.672, 4.458], [0.281, 10.162, 1.375], [13.411, 2.121, 3.228], [5.958, 2.982, 3.021], [0.48, 8.406, 3.144], [11.481, 7.661, 1.115], [2.002, 9.948, 13.48], [10.386, 12.108, 8.69], [6.584, 10.521, 2.696], [10.805, 8.982, 7.457]], "In": [[0.283, 2.649, 6.656], [12.99, 6.129, 8.395], [2.884, 7.98, 10.666], [9.793, 1.611, 13.619], [5.074, 10.303, 8.517], [13.889, 13.071, 5.123], [9.431, 2.17, 9.455], [9.958, 2.888, 4.39], [2.676, 2.387, 0.499], [2.187, 3.685, 9.834], [7.226, 7.902, 10.194], [11.058, 8.419, 11.18], [4.414, 7.143, 1.412], [8.12, 5.048, 7.674], [6.801, 0.045, 10.707], [8.594, 6.886, 13.241], [6.193, 13.782, 0.757], [13.531, 0.596, 13.43]], "Se": [[13.33, 0.758, 10.806], [9.121, 12.384, 5.209], [11.841, 10.927, 10.571], [10.504, 3.312, 11.674], [5.045, 12.616, 12.569], [9.127, 7.884, 1.911], [4.893, 12.939, 9.009], [11.22, 13.356, 13.778], [2.321, 7.597, 13.317], [5.667, 11.01, 5.966], [6.408, 5.576, 0.084], [1.439, 1.366, 4.326], [5.944, 6.838, 3.907], [12.594, 3.809, 4.666], [9.447, 13.62, 10.533], [0.026, 12.346, 2.367], [2.102, 12.048, 6.449], [5.57, 3.783, 6.578], [1.968, 13.598, 13.892], [11.593, 0.593, 3.649], [5.165, 9.336, 10.98], [8.983, 8.734, 5.669], [2.973, 8.679, 7.924], [13.766, 2.845, 0.952], [12.949, 0.336, 7.305], [8.679, 9.233, 12.053], [1.749, 10.847, 11.227], [4.492, 1.274, 2.194], [9.372, 5.412, 5.016], [0.02, 7.761, 10.329], [6.493, 7.57, 7.707], [0.326, 4.485, 11.543], [7.538, 1.479, 4.009], [2.915, 4.869, 1.478], [12.255, 7.335, 6.088], [8.069, 5.532, 10.898], [13.065, 6.55, 2.459], [5.912, 9.163, 0.506], [2.713, 7.663, 3.595], [12.199, 10.926, 5.481], [3.552, 2.324, 11.941], [7.272, 1.706, 13.067], [6.764, 2.438, 9.47], [9.929, 3.51, 1.535], [7.987, 12.13, 1.42], [9.361, 1.662, 6.851], [8.273, 10.689, 8.798], [4.113, 5.563, 10.024], [10.41, 7.05, 9.032], [1.306, 5.013, 7.507], [11.965, 3.577, 8.47], [2.413, 1.63, 8.133], [4.305, 11.672, 2.494], [11.267, 6.378, 13.029], [12.051, 9.861, 0.363]]}}, "structure_relaxed_by_dft": {"cubic_cell_side_angstrom": 13.959, "positions_angstrom": {"Ge": [[10.01, 10.699, 4.139], [1.117, 10.298, 7.516], [4.241, 11.348, 0.579], [1.418, 13.584, 8.398], [13.909, 9.198, 5.563], [8.287, 6.192, 3.254], [3.196, 0.014, 11.485], [4.772, 13.014, 6.226], [6.577, 3.214, 11.902], [13.359, 10.688, 10.008], [12.84, 2.979, 10.699], [11.558, 12.311, 2.195], [2.501, 4.935, 3.86], [6.936, 1.528, 6.214], [4.474, 6.451, 7.378], [7.987, 10.917, 6.699], [8.169, 4.507, 1.45], [5.107, 4.706, 4.145], [0.351, 10.05, 1.479], [13.403, 2.056, 3.039], [6.46, 3.21, 2.662], [0.468, 8.342, 3.274], [11.347, 7.731, 1.278], [2.059, 10.2, 13.645], [10.481, 11.894, 9.076], [6.221, 10.365, 2.86], [11.035, 9.023, 7.734]], "In": [[0.541, 2.586, 6.343], [13.06, 6.117, 8.701], [2.528, 7.981, 10.459], [10.809, 1.866, 0.146], [5.068, 10.052, 8.62], [13.91, 13.146, 4.92], [9.643, 2.236, 9.509], [10.079, 3.139, 4.551], [3.148, 2.66, 0.151], [2.176, 3.707, 9.545], [6.172, 7.202, 11.003], [10.384, 8.176, 11.377], [3.822, 7.193, 0.887], [8.076, 4.954, 7.725], [7.026, 13.554, 10.071], [8.22, 6.247, 13.44], [6.696, 13.886, 0.41], [13.887, 13.869, 13.309]], "Se": [[13.735, 0.801, 10.773], [9.074, 12.61, 5.548], [11.131, 10.681, 11.25], [10.816, 3.319, 11.839], [5.534, 12.976, 12.16], [9.184, 8.221, 2.225], [4.711, 12.756, 8.713], [11.349, 13.235, 13.812], [1.805, 7.819, 13.203], [5.725, 10.598, 5.999], [5.406, 5.815, 13.243], [1.512, 1.373, 3.986], [6.102, 6.921, 3.883], [12.778, 3.788, 4.566], [9.683, 13.775, 10.577], [0.138, 12.336, 2.268], [2.199, 12.163, 6.175], [5.639, 3.794, 6.335], [2.464, 0.063, 0.004], [11.665, 0.52, 3.617], [4.574, 9.471, 11.158], [9.1, 8.918, 6.055], [2.922, 8.65, 7.757], [13.499, 2.451, 0.706], [13.222, 0.392, 7.178], [8.024, 8.666, 12.362], [0.96, 11.501, 11.887], [4.979, 1.558, 1.761], [9.471, 5.621, 5.227], [13.84, 8.203, 10.328], [6.513, 7.595, 8.322], [0.334, 4.772, 11.175], [7.833, 1.647, 3.837], [2.334, 4.799, 1.349], [12.392, 7.466, 6.314], [8.04, 5.089, 11.035], [12.937, 6.591, 2.624], [5.539, 9.226, 0.67], [2.736, 7.493, 3.487], [12.281, 10.989, 5.43], [3.675, 2.537, 11.536], [8.233, 1.772, 13.377], [6.94, 2.195, 9.527], [10.406, 3.821, 1.918], [7.793, 12.019, 1.711], [9.325, 1.921, 6.828], [8.04, 11.019, 9.094], [3.921, 5.739, 9.765], [10.439, 6.919, 9.086], [1.159, 5.023, 7.354], [11.97, 3.44, 8.531], [2.711, 1.728, 7.795], [3.931, 11.391, 3.007], [11.136, 6.417, 13.253], [12.1, 9.857, 0.537]]}}, "run_times": ["melt and quench on a learned NEP in LAMMPS, and an anneal on PET-MAD-S 1.6, 6 runs (100 atoms): 1,103 to 1,279 s each on 4 vCPUs (AMD EPYC).", "r²SCAN+rVV10 relaxation in VASP, 6 runs (100 atoms): 438 to 1,616 s each on 16 vCPUs (AMD EPYC, Intel Xeon).", "r²SCAN response to a field in VASP, 4 runs (100 atoms): 1,262 to 2,016 s each on 16 vCPUs (AMD EPYC, Intel Xeon).", "r²SCAN+rVV10 force constants in VASP, 4 runs (100 atoms): 427 to 740 s each on 16 vCPUs (AMD EPYC, Intel Xeon).", "r²SCAN+rVV10 elastic constants in VASP, 6 runs (100 atoms): 859 to 1,267 s each on 16 vCPUs (AMD EPYC).", "HSE06 levels in VASP, 4 runs (100 atoms): 117 to 308 s each on 16 vCPUs (AMD EPYC, Intel Xeon).", "r²SCAN optical spectrum in VASP, 4 runs (100 atoms): 350 to 540 s each on 16 vCPUs (AMD EPYC, Intel Xeon)."]}